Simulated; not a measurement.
{"formula": "Sr2IrPtIn4", "space_group": "Amm2", "property": "Mössbauer parameters", "of": {"nucleus": "193Ir"}, "method": {"name": "r²SCAN", "program": "dft", "known_error": "These runs use's own PAW data, which differ from the ground state's."}, "notes": ["Spin–orbit coupling is left out, which can move the gradients at and beside Ir, Pt and In. In our tests it moved some heavy elements' by next to nothing, and Bi's in Bi₂Se₃ by over half."], "structure": {"cell": {"a": 7.989, "b": 4.446, "c": 11.006}, "sites": [["Sr", "2a", 0, 0, 0], ["Sr", "2b", 0.5, 0, 0.1201], ["Ir", "2a", 0, 0, 0.2788], ["Pt", "2b", 0.5, 0, 0.8401], ["In", "4c", 0.193, 0, 0.7157], ["In", "4c", 0.3011, 0, 0.4042]], "relaxed_in": "r²SCAN", "starting_structure": "a calculated one from the Open Quantum Materials Database"}, "values": {"sites": {"Ir": {"isomer_shift_mm_per_s": 0.12, "quadrupole_splitting_mm_per_s": 2.38, "Vzz_1e21_V_per_m2": 15.4, "asymmetry": 0.03, "Vzz_axis": "along c (towards a neighbouring Sr)"}}}, "ground_state": {"method": "r²SCAN", "program": "dft", "energy_above_hull_meV_per_atom": 0, "magnetic_order": "none"}, "notes_on_the_results": {"notes": ["The parameters are for atoms at rest. Velocities are for the γ ray of 73 keV. The splitting has the sign of eQVzz, for the ground level's tabulated quadrupole moment Q of +751 mb (Stone, IAEA, INDC(NDS)-0833, 2021).", "By Löwdin's projections in the DFT code, Ir's d orbitals hold 8.26 electrons, and dxy + dx²−y² − (dxz + dyz)/2 − dz² is −0.13, with z along the axis of Vzz. These counts move charge from anions to cations, so they compare only between sites with like neighbours, and to about 0.03 electron. A positive imbalance makes Vzz more positive, but uneven p orbitals, which aren't counted, often outweigh it.", "The isomer shift is against Ir metal, from the density at the nucleus by a straight line that is fitted to the measured shifts of 7 sites. So few sites make the known error itself unsure, and five of them are complex ions, which we calculated in salts of our own choice."]}, "run_times": {"this_property": ["r²SCAN single point with electric field gradients (8 atoms, 2,160 k-points): 90 s on 4 vCPUs (Intel Xeon).", "r²SCAN single point with electric field gradients on a coarser k-mesh as a check (8 atoms, 960 k-points): 56 s on 4 vCPUs (Intel Xeon).", "r²SCAN single point (8 atoms, 480 k-points): 49 s on 4 vCPUs (AMD EPYC).", "Together these used 13 vCPU-minutes."]}}